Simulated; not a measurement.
{"formula": "FeCo5Ga4", "space_group": "P4/mmm", "property": "magnetic moments under pressure", "method": {"name": "r²SCAN, from cells of slightly less and more volume with the shape and atoms relaxed, at 0 K", "program": "dft", "known_error": "In our tests of r²SCAN on three strongly magnetic metals, the net moment's fall with pressure was within 12% of the measured one in two of them, but three times too small in YFe₂, and in 29 crystals whose d ln m/d ln V was 1 or more, another meta-GGA found no magnetic order in half, and typically differed by a factor of two in the rest."}, "notes": ["The remaining notes are on the crystal's structure and ground state.", "r²SCAN puts the magnetic metals Cr, Fe and Co too low in energy beside many of their compounds, so one that has been made can seem unstable, most of all where that element is among its competing phases.", "r²SCAN can give a metal moments that are too large, or that the real one lacks, and can choose the wrong order."], "values": {"log_moment_slope_with_log_volume": 1.08, "hydrostatic_bulk_modulus_GPa": 185}, "structure": {"cell": {"a": 2.885, "c": 13.982}, "sites": [["Fe", "1a", 0, 0, 0], ["Co", "1d", 0.5, 0.5, 0.5], ["Co", "2h", 0.5, 0.5, 0.0969], ["Co", "2h", 0.5, 0.5, 0.2996], ["Ga", "2g", 0, 0, 0.1991], ["Ga", "2g", 0, 0, 0.3999]], "relaxed_in": "r²SCAN", "starting_structure": "a calculated one from the Alexandria database"}, "ground_state": {"method": "r²SCAN", "program": "dft", "energy_above_hull_meV_per_atom": 14, "magnetic_order": "ferrimagnetic"}, "notes_on_the_results": {"notes": ["With 2% less and more volume (steps of 0.02 in ln V), and the shape and atoms relaxed, in the same magnetic order, the pressure changes by +3.88 and −3.52 GPa, which is a bulk modulus of 185 GPa. Each 1% of volume changes a by 0.35% and c by 0.29%.", "The integral of the spin density's size, which is 0.92 μB per atom, changes by −2.14% when squeezed and by +2.18% when stretched, so d ln m/d ln V is 1.08. The net moment changes by −0.014 and +0.011 μB per formula unit."]}, "run_times": {"this_property": ["r²SCAN relaxation in a fixed cell, 7 runs (10 atoms, 864 k-points, spin-polarised, 3 steps): 22 to 31 s each on 16 vCPUs (AMD EPYC), summing to 3.0 min."]}}